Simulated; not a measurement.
{"formula": "Sc2ZrAl3", "space_group": "Imma", "property": "magnetic moments under pressure", "method": {"name": "r²SCAN, from cells of slightly less and more volume with the shape and atoms relaxed, at 0 K", "program": "dft", "known_error": "In our tests of r²SCAN on three strongly magnetic metals, the net moment's fall with pressure was within 12% of the measured one in two of them, but three times too small in YFe₂, and in 29 crystals whose d ln m/d ln V was 1 or more, another meta-GGA found no magnetic order in half, and typically differed by a factor of two in the rest."}, "caution": "The crystal's structure or ground state is in some doubt; see the notes after the results.", "structure": {"cell": {"a": 4.289, "b": 8.373, "c": 12.882}, "sites": [["Sc", "4e", 0, 0.25, 0.1662], ["Sc", "4e", 0, 0.25, 0.4991], ["Zr", "4e", 0, 0.25, 0.8348], ["Al", "4a", 0, 0, 0], ["Al", "8h", 0, 0.0023, 0.6676]], "relaxed_in": "r²SCAN", "starting_structure": "a calculated one from the Alexandria database"}, "values": {"log_moment_slope_with_log_volume": 1.33, "hydrostatic_bulk_modulus_GPa": 89.8}, "ground_state": {"method": "r²SCAN", "program": "dft", "energy_above_hull_meV_per_atom": 32, "magnetic_order": "ferromagnetic", "kind_of_order_is_decided_in_this_method": false}, "notes_on_the_results": {"notes": ["With 2% less and more volume (steps of 0.02 in ln V), and the shape and atoms relaxed, in the same magnetic order, the pressure changes by +1.86 and −1.73 GPa, which is a bulk modulus of 89.8 GPa. Each 1% of volume changes a by 0.34%, b by 0.32% and c by 0.34%.", "The integral of the spin density's size, which is 0.15 μB per atom, changes by −2.64% when squeezed and by +2.68% when stretched, so d ln m/d ln V is 1.33. The net moment changes by −0.019 and +0.019 μB per formula unit.", "The remaining notes are on the crystal's structure and ground state.", "The magnetic order is undecided, since the lowest states are too close to rank with confidence. DFT often gives a metal weak moments that the real one lacks, so this one's may not be real."]}, "run_times": {"this_property": ["r²SCAN relaxation in a fixed cell, 8 runs (12 atoms, 400 k-points, spin-polarised): from 19 s (2 steps) to 40 s (3 steps) on 16 vCPUs (AMD EPYC), summing to 3.5 min."]}}